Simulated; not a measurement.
{"formula": "Sr5C4S", "space_group": "Cm", "property": "one free layer's structure and bands, and the energy to peel it off the crystal", "method": {"name": "r²SCAN+rVV10", "program": "dft", "known_error": "In our tests its exfoliation energies lay within the wide scatter of measurements for three crystals and 35% under the one measurement for a fourth, and of gapless layers only graphene has been compared, whose work function it put 0.3 eV too low."}, "notes": ["The layer is polar, so its work functions are for its lower face and then its upper one, by the heights in its structure.", "The layer's values leave out spin–orbit coupling.", "The layer was relaxed with about 14 Å of vacuum between its images, keeping its symmetry, and wasn't tested for distortions or unstable vibrations. Its cell is converged to about 0.3% by its stress, with any steps made between relaxations in fixed cells.", "The space group and the ground state are the bulk crystal's, as are the sizes of the errors in the later notes, though their warnings about the method hold for the layer too."], "caution": "Some of these results are doubtful; see the notes after them.", "values": {"exfoliation_energy_meV_per_Å2": 60.5, "exfoliation_energy_meV_per_atom": 151, "layer_band_gap_eV": 0.0, "layer_states_at_fermi_level_per_eV_per_atom": 0.49, "layer_work_function_eV": [2.87, 2.89], "layer_step_in_vacuum_level_eV": 0.02, "layer_magnetic_order": null, "layer_thickness_between_outermost_nuclei_Å": 8.55, "layer_strain_when_freed_percent": {"least": -1.8, "greatest": 0.2}, "layer_spacing_in_the_crystal_Å": 11.08, "shortest_contact_between_layers_Å": 4.33}, "structure": {"free_layer": {"layer_group_in_its_standard_setting": "pm11", "cell": {"a": 4.333, "b": 5.677, "gamma": 90.0}, "columns": ["element", "x", "y", "height_Å"], "atoms": [["Sr", 0.8638, 0.0, -4.277], ["Sr", 0.292, 0.5, -2.116], ["Sr", 0.6987, 0.0, -0.075], ["Sr", 0.133, 0.5, 2.026], ["Sr", 0.65, 0.0, 4.277], ["C", 0.3901, 0.0, -2.668], ["C", 0.1743, 0.0, -1.802], ["C", 0.8183, 0.5, -0.471], ["C", 0.6043, 0.5, 0.394], ["S", 0.155, 0.0, 2.309]], "relaxed_in": "r²SCAN+rVV10"}, "bulk_crystal": {"cell": {"a": 22.274, "b": 5.78, "c": 4.322, "beta": 95.74}, "sites": [["Sr", "2a", 0, 0, 0], ["Sr", "2a", 0.1889, 0, 0.2545], ["Sr", "2a", 0.4003, 0, 0.4673], ["Sr", "2a", 0.5945, 0, 0.61], ["Sr", "2a", 0.7873, 0, 0.881], ["C", "2a", 0.0744, 0, 0.5109], ["C", "2a", 0.1145, 0, 0.7404], ["C", "2a", 0.6725, 0, 0.13], ["C", "2a", 0.712, 0, 0.3627], ["S", "2a", 0.4919, 0, 0.0216]], "relaxed_in": "r²SCAN+rVV10", "starting_structure": "a calculated one from the Open Quantum Materials Database"}}, "ground_state": {"method": "r²SCAN+rVV10", "program": "dft", "energy_above_hull_meV_per_atom": 73, "magnetic_order": "ferromagnetic", "kind_of_order_is_decided_in_this_method": false}, "notes_on_the_results": {"notes": ["Those differ slightly, which adds to the error of any difference between the runs, and can by itself fail a check.", "The crystal's moments died in the free layer, and its values are without them. But its runs passed through a lower state on the way, so it may well be magnetic, and no order is given.", "The shortest contact between the crystal's layers is Sr–Sr, which may be partly a chemical bond, unlike those in the van der Waals crystals of our tests.", "The remaining notes are on the crystal's structure and ground state.", "The magnetic order is undecided, since no order with opposed spins was tried. DFT often gives a metal weak moments that the real one lacks, so this one's may not be real."]}, "run_times": {"this_property": ["r²SCAN+rVV10 single point, 3 runs (10 atoms, 780 k-points, spin-polarised): 2.5 to 3.9 min each on 16 vCPUs (AMD EPYC), summing to 10 min.", "r²SCAN+rVV10 single point, 2 runs (10 atoms, 130 k-points, cell with vacuum): 1.7 min and 6.3 min (spin-polarised) on 16 vCPUs (AMD EPYC).", "r²SCAN+rVV10 relaxation in a fixed cell, 5 runs (10 atoms, 130 k-points, cell with vacuum): from 85 s (5 steps) to 16 min (spin-polarised, 7 steps) on 16 vCPUs (AMD EPYC), summing to 35 min.", "r²SCAN+rVV10 relaxation in a fixed cell, 4 runs (10 atoms, 130 k-points, spin-polarised, cell with vacuum): from 7.0 min (5 steps) to 8.8 min (6 steps) on 32 vCPUs (AMD EPYC), summing to 31 min.", "r²SCAN+rVV10 single point with band energies (10 atoms, 130 k-points, bands at 120 k-points, cell with vacuum): 54 s on 16 vCPUs (AMD EPYC).", "Together these used 31 vCPU-hours."]}}